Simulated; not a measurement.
{"material": "amorphous Al₆₅Ge₂₂P₈Si₅ oxide", "family": "silicate glasses and oxynitrides", "design": {"base": "Al", "second": "Si", "second_percent": 5, "third": "P", "third_percent": 8, "fourth": "Ge", "fourth_percent": 22, "nitrogen": 0}, "nominal_atomic_percent": {"Al": 23.94, "Ge": 8.1, "O": 63.17, "P": 2.95, "Si": 1.84}, "method": "One cell of this glass, which learned potentials quenched from the melt and DFT then relaxed. One cell's values scatter about the glass's. Springs kept the hot anions from pairing. So fast a quench leaves more disorder than a real glass has, and the composition may really crystallise or unmix. VASP then calculated the cells in r²SCAN+rVV10 at one k-point, without spin. A cell counts as relaxed if no force is over 0.15 eV/Å. A learned potential proposes how the ions follow a strain or a field, and directions in which it slides are pinned. That can leave one cell's modulus a fifth too high. The moduli are Voigt's averages, an upper bound. Neighbours are counted within 1.32 times the cation's usual distance to its three nearest anions, and their means are over the cations. The mean bond length averages each kind of bond's median. The formation energy is from the elements' crystals and molecules, whose runs had their own cutoff and k-meshes, with no correction. The electrons' responses are plain r²SCAN's. The spectrum is of independent electrons on a finer mesh, with the empty bands raised by HSE06's shift. Tauc's line is fitted where α is 30,000 to 100,000 per cm, and no gap is given where it ends well below the cells' lowest transitions. The index is at 633 nm, from ε∞ in a finite field, with that spectrum's dispersion.", "check_against_measurements": {"summary": "Against measurements on dense films and bulk glasses of oxides and oxynitrides, this method's mean error, and its root-mean-square error in a change, were: density 1% low and 5% (45 cases); Young's modulus 18% low and 21% (29 cases); index 1% high and 3% (34 cases); dielectric constant κ 3% low and 37% (76 cases); Tauc gap 13% low and 23% (31 cases, and 1 with no value). Over amorphous materials of all sorts, they were 1% high and 2% for 50 bond lengths, and 1% high and 13% for 53 coordination numbers. No formation energy or thermal conductivity was compared.", "properties": {"density": {"bar": "met", "least_change_taken_as_resolved": "12%"}, "Young's modulus": {"bar": "missed, with an error in a change of 21% (23% among films), against a bar of 11% and 64% for predicting no change", "least_change_taken_as_resolved": "26%"}, "refractive index": {"bar": "missed, with an error in a change of 4.1% among films, against a bar of 3.5% and 19% for predicting no change", "least_change_taken_as_resolved": "7%"}, "dielectric constant κ": {"bar": "missed, with an error in a change of 37% (45% among films), against a bar of 15% and 90% for predicting no change", "least_change_taken_as_resolved": "45%"}, "Tauc gap": {"bar": "missed, with an error in a change of 23%, against a bar of 9% and 39% for predicting no change", "least_change_taken_as_resolved": "26%"}, "mean bond length": {"bar": "missed, with an error in a change of 2.7% among films, against a bar of 2% and 22% for predicting no change", "least_change_taken_as_resolved": "4%"}, "mean coordination number": {"bar": "missed, with an error in a change of 13% (15% among films), against a bar of 10% and 69% for predicting no change", "least_change_taken_as_resolved": "17%"}}}, "atoms_in_the_cell": {"Al": 23, "Ge": 8, "O": 62, "P": 3, "Si": 2}, "density_g_per_cm3": 3.377, "youngs_modulus_gpa": 123.736, "mean_coordination": 4.583, "mean_bond_length_angstrom": 1.785, "formation_energy_ev_per_atom": -2.767, "static_dielectric_constant": 7.54, "refractive_index": 1.662, "tauc_gap_ev": 5.619, "bulk_modulus_gpa": 98.091, "shear_modulus_gpa": 47.968, "electronic_dielectric_constant": 2.719, "hse06_gap_between_levels_at_gamma_ev": 5.292, "failures": [], "structure_from_the_learned_potential": {"cubic_cell_side_angstrom": 10.491, "positions_angstrom": {"Al": [[3.577, 7.097, 5.374], [5.163, 6.984, 9.407], [10.398, 7.692, 2.09], [3.873, 10.334, 2.397], [6.218, 1.189, 7.828], [4.673, 9.085, 6.966], [9.88, 8.373, 9.361], [6.536, 4.528, 7.817], [9.706, 3.883, 6.509], [0.69, 0.924, 5.861], [4.327, 3.568, 8.954], [6.185, 5.547, 2.821], [2.307, 6.885, 8.121], [1.894, 2.404, 7.941], [3.694, 4.423, 6.074], [7.876, 6.882, 1.224], [6.35, 8.707, 4.236], [6.634, 3.81, 0.3], [0.149, 5.011, 1.72], [5.13, 7.86, 1.79], [7.263, 7.777, 7.34], [4.58, 1.449, 5.396], [2.748, 2.148, 3.599]], "Ge": [[1.665, 9.729, 7.863], [10.228, 3.057, 3.846], [8.513, 0.625, 3.776], [8.807, 5.534, 8.953], [3.071, 5.355, 2.862], [8.772, 9.931, 6.734], [3.258, 2.723, 0.799], [2.441, 8.587, 0.036]], "O": [[1.764, 5.406, 8.928], [2.178, 9.659, 2.745], [8.794, 8.45, 1.625], [4.819, 3.617, 0.312], [7.803, 0.692, 7.393], [3.275, 3.633, 2.607], [3.169, 3.605, 7.562], [0.88, 7.998, 8.381], [6.733, 7.239, 2.961], [5.032, 8.105, 5.498], [2.201, 0.841, 7.157], [7.656, 4.263, 9.373], [7.506, 8.683, 5.831], [2.169, 10.003, 9.543], [5.161, 5.279, 8.866], [5.812, 2.868, 8.216], [0.03, 10.279, 7.293], [7.071, 5.152, 1.347], [2.028, 4.136, 0.526], [7.07, 2.124, 0.553], [2.399, 7.79, 4.367], [1.53, 9.942, 5.173], [9.348, 0.442, 2.221], [3.816, 8.901, 1.031], [6.136, 7.409, 0.367], [0.761, 3.051, 9.143], [4.996, 9.031, 3.069], [3.374, 7.351, 9.535], [0.341, 2.504, 6.73], [7.458, 6.122, 7.77], [6.602, 4.365, 3.944], [8.621, 2.346, 4.041], [7.862, 3.834, 6.46], [8.704, 8.573, 7.971], [4.982, 0.315, 6.784], [5.687, 8.153, 8.106], [3.898, 0.789, 3.952], [10.199, 4.412, 4.91], [10.307, 4.932, 10.421], [0.875, 7.972, 0.585], [9.933, 5.108, 7.744], [5.078, 0.82, 1.34], [1.514, 5.966, 2.415], [9.49, 0.159, 5.203], [2.976, 8.641, 7.21], [3.654, 5.505, 4.521], [5.519, 4.58, 6.26], [9.624, 9.908, 10.172], [7.201, 10.169, 0.802], [7.058, 10.265, 3.783], [0.191, 8.495, 3.594], [3.468, 2.861, 5.173], [3.194, 2.263, 9.554], [3.141, 6.124, 6.77], [9.434, 6.212, 2.067], [0.012, 3.399, 2.206], [2.71, 1.432, 1.841], [4.523, 6.139, 2.182], [1.05, 1.888, 4.245], [8.834, 6.971, 9.986], [5.84, 0.54, 9.449], [6.164, 2.141, 5.417]], "P": [[1.109, 4.363, 9.778], [6.251, 0.829, 0.394], [1.582, 9.027, 3.977]], "Si": [[6.625, 3.667, 5.37], [8.805, 9.972, 1.04]]}}, "structure_relaxed_by_dft": {"cubic_cell_side_angstrom": 10.483, "positions_angstrom": {"Al": [[3.568, 7.099, 5.382], [5.168, 6.973, 9.394], [10.391, 7.674, 2.084], [3.864, 10.319, 2.405], [6.207, 1.183, 7.847], [4.683, 9.079, 6.962], [9.881, 8.361, 9.36], [6.537, 4.519, 7.81], [9.706, 3.888, 6.504], [0.688, 0.928, 5.856], [4.32, 3.566, 8.948], [6.182, 5.548, 2.812], [2.31, 6.877, 8.115], [1.901, 2.403, 7.931], [3.699, 4.423, 6.069], [7.869, 6.881, 1.213], [6.348, 8.697, 4.232], [6.621, 3.807, 0.296], [0.153, 5.006, 1.704], [5.13, 7.866, 1.784], [7.271, 7.76, 7.326], [4.58, 1.444, 5.396], [2.75, 2.145, 3.603]], "Ge": [[1.669, 9.722, 7.843], [10.221, 3.062, 3.844], [8.499, 0.631, 3.77], [8.809, 5.518, 8.955], [3.061, 5.367, 2.862], [8.771, 9.921, 6.735], [3.244, 2.723, 0.805], [2.442, 8.582, 0.031]], "O": [[1.762, 5.411, 8.931], [2.17, 9.641, 2.753], [8.793, 8.443, 1.619], [4.807, 3.613, 0.316], [7.785, 0.675, 7.41], [3.252, 3.638, 2.607], [3.168, 3.609, 7.554], [0.89, 7.994, 8.374], [6.728, 7.239, 2.951], [5.03, 8.096, 5.496], [2.204, 0.847, 7.136], [7.651, 4.241, 9.363], [7.501, 8.674, 5.82], [2.176, 10.001, 9.527], [5.161, 5.268, 8.863], [5.804, 2.863, 8.213], [0.032, 10.285, 7.291], [7.062, 5.155, 1.335], [2.006, 4.132, 0.525], [7.046, 2.124, 0.562], [2.387, 7.779, 4.373], [1.504, 9.923, 5.173], [9.347, 0.443, 2.221], [3.814, 8.904, 1.033], [6.133, 7.409, 0.36], [0.76, 3.05, 9.124], [4.984, 9.018, 3.078], [3.382, 7.342, 9.526], [0.344, 2.509, 6.719], [7.457, 6.108, 7.767], [6.603, 4.37, 3.935], [8.602, 2.362, 4.026], [7.865, 3.828, 6.452], [8.715, 8.55, 7.959], [4.981, 0.318, 6.789], [5.694, 8.14, 8.098], [3.888, 0.777, 3.961], [10.206, 4.426, 4.906], [10.288, 4.92, 10.399], [0.867, 7.967, 0.578], [9.939, 5.108, 7.737], [5.078, 0.806, 1.366], [1.499, 5.98, 2.406], [9.477, 0.182, 5.204], [2.985, 8.627, 7.191], [3.641, 5.506, 4.523], [5.522, 4.572, 6.253], [9.62, 9.904, 10.153], [7.2, 10.164, 0.802], [7.042, 10.261, 3.781], [0.18, 8.474, 3.594], [3.478, 2.864, 5.166], [3.181, 2.264, 9.547], [3.147, 6.113, 6.771], [9.423, 6.198, 2.05], [0.024, 3.397, 2.203], [2.708, 1.424, 1.85], [4.518, 6.143, 2.175], [1.053, 1.886, 4.246], [8.819, 6.967, 9.981], [5.814, 0.542, 9.462], [6.163, 2.134, 5.397]], "P": [[1.105, 4.359, 9.759], [6.239, 0.825, 0.411], [1.567, 9.008, 3.98]], "Si": [[6.63, 3.66, 5.356], [8.807, 9.967, 1.034]]}}, "run_times": ["melt and quench on the learned potential PET-MAD-S 1.6 (with VASP's single points, to correct its pressure), 6 runs (98 to 103 atoms): 6,752 to 8,103 s each on 4 vCPUs (AMD EPYC).", "r²SCAN+rVV10 relaxation in VASP, 6 runs (98 to 103 atoms): 412 to 1,171 s each on 16 vCPUs (AMD EPYC, Intel Xeon).", "r²SCAN response to a field in VASP, 4 runs (98 to 103 atoms): 1,209 to 1,532 s each on 16 vCPUs (AMD EPYC, Intel Xeon).", "r²SCAN+rVV10 force constants in VASP, 4 runs (98 to 103 atoms): 884 to 2,025 s each on 16 vCPUs (AMD EPYC, Intel Xeon).", "r²SCAN+rVV10 elastic constants in VASP, 6 runs (98 to 103 atoms): 1,394 to 1,839 s each on 16 vCPUs (AMD EPYC, Intel Xeon).", "HSE06 levels in VASP, 4 runs (98 to 103 atoms): 186 to 255 s each on 16 vCPUs (AMD EPYC).", "r²SCAN optical spectrum in VASP, 4 runs (98 to 103 atoms): 450 to 914 s each on 16 vCPUs (AMD EPYC, Intel Xeon)."]}